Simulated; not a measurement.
{"formula": "SrMg14MnO16", "space_group": "Pmmm", "property": "magnetic ordering temperature, exchange couplings and magnons", "method": {"name": "r²SCAN linear response, with a classical Monte Carlo", "program": "The DFT code and UppASD 6.0.2"}, "notes": ["The spins are turned slightly, with all the electrons free to relax, and the energy is mapped on E = −Σ J e·e over pairs of unit vectors, so a positive J favours parallel spins.", "The response leaves out the U with which the crystal was relaxed.", "The Curie–Weiss temperature is much rougher than an ordering temperature, and can have the wrong sign where couplings compete.", "A coupling's neighbours are the number of such pairs that an atom of its first site has, on average.", "With the same couplings, quantum spins S would have mean-field and Curie–Weiss temperatures (S + 1)/S times as large as these classical ones.", "The remaining notes are on the crystal's structure and ground state.", "In our tests on oxides of divalent Mn or Ni, the gap in r²SCAN with a U was mostly too narrow, by up to 1.8 eV.", "r²SCAN+U can choose the wrong magnetic order, or give one to a crystal that really has none."], "caution": "Some of these results are doubtful; see the notes after them.", "structure": {"cell": {"a": 4.357, "b": 8.599, "c": 8.591}, "sites": [["Sr", "1a", 0, 0, 0], ["Mg", "1c", 0, 0, 0.5], ["Mg", "1g", 0, 0.5, 0.5], ["Mg", "2o", 0.5, 0.2583, 0], ["Mg", "2p", 0.5, 0.2513, 0.5], ["Mg", "2s", 0.5, 0, 0.2598], ["Mg", "2t", 0.5, 0.5, 0.2534], ["Mg", "4u", 0, 0.255, 0.2573], ["Mn", "1e", 0, 0.5, 0], ["O", "1b", 0.5, 0, 0], ["O", "1d", 0.5, 0, 0.5], ["O", "1f", 0.5, 0.5, 0], ["O", "1h", 0.5, 0.5, 0.5], ["O", "2m", 0, 0.2662, 0], ["O", "2n", 0, 0.2531, 0.5], ["O", "2q", 0, 0, 0.2722], ["O", "2r", 0, 0.5, 0.2625], ["O", "4v", 0.5, 0.2505, 0.2501]], "relaxed_in": "r²SCAN+U (U = 1.7 eV on Mn)", "starting_structure": "a calculated one from the Materials Project"}, "values": {"neel_temperature_K": null, "mean_field_temperature_K": 167, "curie_weiss_temperature_K": -162, "model_keeps_the_order": true, "magnon_bandwidth_meV": 18, "fastest_magnon_speed_km_per_s": 12, "mean_spins_with_what_they_induce_μB": {"Mn": 4.97}, "chief_couplings": [{"pair": "Mn–Mn", "distance_Å": 4.36, "neighbours": 2, "spins": "opposed", "J_meV": -21.2}, {"pair": "Mn–Mn", "distance_Å": 8.6, "neighbours": 2, "spins": "opposed", "J_meV": -0.07}, {"pair": "Mn–Mn", "distance_Å": 8.6, "neighbours": 2, "spins": "opposed", "J_meV": -0.01}, {"pair": "Mn–Mn", "distance_Å": 8.71, "neighbours": 2, "spins": "parallel", "J_meV": 0.4}]}, "ground_state": {"method": "r²SCAN+U", "program": "dft", "energy_above_hull_meV_per_atom": 111, "magnetic_order": "antiferromagnetic"}, "notes_on_the_results": {"notes": ["In this calculation it is an insulator.", "All of one atom's couplings add up to: Mn +43.1 meV. In such a sum each counts as positive where it favours this order. The model fades them out between 7 and 14 Å, and each sum is of the faded ones, though the chief couplings are given whole. In the model, parallel spins lie 42 meV per spin above this order, with the structure held.", "This order isn't quite stable in the model, but cooling it in UppASD finds nothing that is lower by a thousandth of its energy.", "In a classical Monte Carlo (UppASD) it orders at 11 K, against 167 K in mean field. Its couplings of over a twentieth of the strongest join the spins only into chains. The Monte Carlo's figure then rests on what little holds the order together, and on the shape of the sample that was simulated, so it isn't given as a value. Whether and where the real crystal orders would also depend on quantum fluctuations and on the anisotropy, which is left out.", "The magnons are from linear spin-wave theory without anisotropy. The long waves' speed in the slowest direction couldn't be settled.", "The response is on a k-mesh of 45 points, with a smearing of 0.05 eV.", "For Cr, Mn, Fe and Ni, r²SCAN's couplings are usually too strong (judging by Alaei et al., arXiv:2504.15764). Classical spins order too low, which partly hides that in the temperature."]}, "run_times": {"this_property": ["r²SCAN single point (64 atoms, 3×3×3 k-mesh, spin-polarised, light settings): 7 s on 16 vCPUs (AMD EPYC).", "r²SCAN single point with exchange couplings (64 atoms, 45 k-points, spin-polarised): 4.6 min on 16 vCPUs (Intel Xeon).", "UppASD, classical Heisenberg Monte Carlo temperature scan with the model's ground state and spin waves (2 spins and 38 couplings per cell, supercells of some thousands of spins): 2.1 min on 2 vCPUs (AMD EPYC).", "Together these used 79 vCPU-minutes."]}}